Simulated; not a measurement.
{"formula": "La3Ga5HfO14", "space_group": "P321", "property": "dielectric response", "method": {"name": "r²SCAN perturbation theory, at 0 K", "program": "dft"}, "notes": ["The indices and the reflectance, at normal incidence, hold well below the gap and above the vibrations, and the polarisability is by Clausius and Mossotti's relation. A single permittivity is a mean over directions, and the single index and the reflectance follow from the mean electronic permittivity. The principal indices are listed lowest first, and the birefringence is their spread.", "Tensors have x along a and y in the plane of a and b, and a Born tensor is that of the atom at its site's listed position, with a row for each direction of the field. An element's sites are numbered in the structure's order.", "The listed frequencies are harmonic, at Γ and transverse, with each degenerate set given once. Stability away from Γ wasn't calculated.", "The values leave out spin–orbit coupling.", "The remaining notes are on the crystal's structure and ground state.", "The gap in r²SCAN is typically 20 to 30% too narrow, by our tests."], "caution": "Some of these results are doubtful; see the notes after them.", "values": {"static_permittivity": null, "electronic_permittivity": 3.83, "ionic_permittivity": null, "refractive_index": 1.96, "principal_refractive_indices": [1.95, 1.95, 1.974], "birefringence": 0.023, "reflectance_below_the_gap": 0.105, "electronic_polarisability_Å3_per_formula_unit": 35.7, "static_permittivity_tensor": null, "electronic_permittivity_tensor": [[3.8, 0, 0], [0, 3.8, 0], [0, 0, 3.89]], "born_charges_e": [{"site": "La", "mean": 4.13, "tensor": [[4.55, 0, 0], [0, 4.12, -0.13], [0, -0.07, 3.73]]}, {"site": "Ga1", "mean": 2.66, "tensor": [[2.51, -0.11, 0], [0.11, 2.51, 0], [0, 0, 2.94]]}, {"site": "Ga2", "mean": 3.07, "tensor": [[3.12, 0, 0], [0, 2.73, 0.16], [0, -0.09, 3.36]]}, {"site": "Hf", "mean": 4.78, "tensor": [[4.56, 0, 0], [0, 4.56, 0], [0, 0, 5.22]]}, {"site": "O1", "mean": -2.2, "tensor": [[-2.14, 0.08, 0], [-0.08, -2.14, 0], [0, 0, -2.31]]}, {"site": "O2", "mean": -2.37, "tensor": [[-2.06, 0.27, 0.56], [0.28, -2.54, 0.41], [0.49, 0.35, -2.51]]}, {"site": "O3", "mean": -2.18, "tensor": [[-2.39, 0.16, 0.05], [0.08, -2.04, -0.38], [0.04, -0.37, -2.12]]}], "infrared_active_frequencies_cm-1": [27, 85, 94, 97, 104, 118, 140, 159, 170, 173, 189, 199, 224, 236, 256, 260, 277, 290, 308, 315, 343, 418, 452, 468, 491, 500, 538, 587, 590, 636, 656, 671, 716, 737], "permittivity_that_each_adds": null, "other_optical_frequencies_cm-1": [120, 171, 202, 247, 347, 506, 572, 662, 704, 754], "highest_polar_longitudinal_frequency_cm-1": 747}, "structure": {"cell": {"a": 8.297, "c": 5.16}, "sites": [["La", "3e", 0.4264, 0, 0], ["Ga", "2d", "1/3", "2/3", 0.469], ["Ga", "3f", 0.7536, 0, 0.5], ["Hf", "1a", 0, 0, 0], ["O", "2d", "1/3", "2/3", 0.8185], ["O", "6g", 0.0829, 0.2281, 0.7568], ["O", "6g", 0.1469, 0.6879, 0.3034]], "relaxed_in": "r²SCAN", "starting_structure": "a calculated one from the Materials Project"}, "ground_state": {"method": "r²SCAN", "program": "dft", "energy_above_hull_meV_per_atom": 2, "magnetic_order": "none"}, "notes_on_the_results": {"notes": ["The static permittivity is too unsure to count as a result. A polar vibration, at 27 cm⁻¹, is too near zero to tell whether the crystal would distort, since for such a vibration a real frequency under 27 cm⁻¹ can't be told from an imaginary one. As calculated, the static permittivity would be 18.7 in the plane of a and b and 66.6 along c, with a mean of 34.7. The polar vibrations' mean frequency, weighted by what each adds and taken over inverse squares, is only roughly 34 cm⁻¹.", "The lowest optical vibration's kinetic energy is 63% O and 27% La, and the highest one's 95% O."], "on_the_method": {"known_error": "In our tests against measurements, in r²SCAN, electronic permittivities under 5, in transition metals' compounds, were typically 10% off (4 crystals)."}}, "run_times": {"this_property": ["r²SCAN DFPT Γ-point phonons, permittivity and Born charges with their ground state (23 atoms, 36 k-points, further k-points of its own for the field's response): 2.9 min on 4 vCPUs (AMD EPYC 9R45)."]}}